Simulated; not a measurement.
{"formula": "Bi3GaS6", "space_group": "Cmc2_1", "property": "point defect", "of": {"defect": "F on S's site", "site": ["S", "8b", 0.1608, 0.028, 0.2877]}, "method": {"name": "HSE06 supercell at one k-point, with the atoms held where r²SCAN+rVV10 left them after a search in PBEsol, and corrected for its size", "program": "VASP 6.6.1, with our DFT code for the band gap and the permittivities, and pydefect 0.10.1 for the correction"}, "notes": ["Charges from +1 to −1 were calculated, in a supercell of 60 atoms whose images lie 10.9 Å apart. There, at one mean-value k-point, away from Γ, VASP relaxed 14 defect structures with PBEsol, and then, with r²SCAN+rVV10, the best at each charge that the defect held. A relaxation stops, often at its first step in the second functional, once it is predicted to gain under 4 meV more in the first or 8 meV in the second, and that gain is counted. One that runs out of steps may have up to 50 meV left. The size correction (after Kumagai and Oba) uses a static permittivity of 40 to 90 by axis. Of three sites it is on the one that is lowest at a charge of +1, by 0.14 and 0.22 eV in PBEsol. Its other charges were started only there, and on another site its levels may differ. Of the four sites that S has, only three were calculated.", "Only the nearest neighbours are listed, so longer bonds may be left out.", "The remaining notes are on the crystal's structure and ground state.", "Without spin–orbit coupling, the gap in r²SCAN+rVV10 of a compound of Pb, Bi or Po can be far wider than the real one, as it is in PbTe and Bi₂Te₃.", "With spin–orbit coupling a gap in r²SCAN+rVV10 is usually too narrow, so it needn't be nearer the real one than the gap without."], "values": {"host_band_gap_eV": 2.14, "stable_charges": [1, -1], "transition_levels": [{"charges": "+1/-1", "above_valence_band_eV": 1.66, "below_conduction_band_eV": 0.48}]}, "structure": {"cell": {"a": 10.984, "b": 13.597, "c": 6.538}, "sites": [["Bi", "4a", 0, 0.1019, 0], ["Bi", "8b", 0.1861, 0.3959, 0.0706], ["Ga", "4a", 0, 0.3022, 0.6146], ["S", "4a", 0, 0.2798, 0.2744], ["S", "4a", 0, 0.4553, 0.7572], ["S", "8b", 0.1608, 0.028, 0.2877], ["S", "8b", 0.1639, 0.2353, 0.7826]], "relaxed_in": "r²SCAN+rVV10", "starting_structure": "a calculated one from the Alexandria database"}, "ground_state": {"method": "r²SCAN+rVV10", "program": "our DFT code", "energy_above_hull_meV_per_atom": 34, "magnetic_order": "none"}, "notes_on_the_results": {"notes": ["VASP then ran HSE06 on two of the defect's structures and on the perfect cell, with the atoms held. Those are the states that were stable in r²SCAN or might become so, and the hybrid hasn't tested any other charge. The valence-band top is the perfect cell's highest level, moved by r²SCAN's step from its k-point to the true top, and the gap of 2.1 eV is HSE06's by our DFT code. These values leave out spin–orbit coupling, which narrows the ground state's gap by 0.51 eV.", "As the Fermi level rises through the gap, the defect's charge goes from +1 to −1. (+1/−1) lies 1.66 eV above the valence-band top and 0.48 eV below the conduction-band bottom. It takes more than one electron at once (negative U), and there the charge 0 lies 0.48 eV higher by a hydrogen-like estimate.", "Counting from the valence-band top, the study from r²SCAN+rVV10's energies, in the same gap, has (+1/−1) at 1.67 eV.", "At a charge of +1, it has 2 Bi at 2.30 to 2.48 Å, where S had 4 Bi at 2.71 to 2.86 Å (of which 2 Bi are now 3.51 Å away), and lies 0.6 Å off the site. At a charge of −1, it has 3 Bi at 2.37 to 2.80 Å, where S had 4 Bi at 2.71 to 2.86 Å (of which 1 Bi is now 3.27 Å away), and lies 0.6 Å off the site, and one Bi atom has moved 0.9 Å off its site.", "At a charge of −1 the extra electrons spread widely from each of the search's usual starting structures that settled in PBEsol, whose conduction band lies too low. So four distorted starting structures were relaxed again at a k-point where that band lies 0.19 eV higher. The lowest structure that kept those electrons localised was relaxed in r²SCAN+rVV10 at the usual k-point, and kept them there too."], "on_the_method": {"known_error": "Twenty donors' levels were 0.13 eV from measured ones on average, but the eight deeper than 0.1 eV were 0.3 off and the worst 1.2."}}, "run_times": {"this_property": ["Our DFT code, r²SCAN single point, 2 runs (20 atoms): 16 s (24 k-points) and 53 s (90 k-points) on 4 vCPUs (AMD EPYC).", "Our DFT code, r²SCAN single point with band energies, 2 runs (20 atoms, 24 k-points): 20 s (bands at 36 k-points) and 21 s (bands at 50 k-points) on 16 vCPUs (AMD EPYC).", "Our DFT code, r²SCAN single point with band energies (20 atoms, 24 k-points, bands at 7 k-points): 23 s on 4 vCPUs (AMD EPYC).", "Our DFT code, HSE06 single point with band energies (20 atoms, 36 k-points, bands at 6 k-points): 2.6 min on 32 vCPUs (Intel Xeon).", "Our DFT code, r²SCAN single point with band energies (20 atoms, 54 k-points, bands at 4 k-points): 37 s on 4 vCPUs (Intel Xeon).", "Our DFT code, r²SCAN DFPT Γ-point phonons, permittivity and Born charges with their ground state (20 atoms, 36 k-points, further k-points of its own for the field's response): 2.5 min on 16 vCPUs (Intel Xeon).", "Our DFT code, r²SCAN DFPT Γ-point phonons with their ground state (20 atoms, 120 k-points): 8.0 min on 16 vCPUs (Intel Xeon).", "pydefect, finite-size charge corrections, 15 runs: 2 to 4 s each on 4 vCPUs, summing to 41 s.", "Its runs, timed or not, include those on the perfect crystal, and the semilocal search for the defect's structures."]}}